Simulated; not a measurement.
{"formula": "Li3Mn4PaO12", "space_group": "Im-3", "property": "relaxed structure and formation energy", "method": {"name": "r²SCAN+U (U = 1.7 eV on Mn)", "program": "dft", "known_error": "On oxides and halides with a U in our tests, it missed measured formation enthalpies by 0.03 eV per atom and volumes by 1% on average."}, "notes": ["A learned potential took the relaxation's first steps, and DFT finished it. No distortion of lower symmetry was looked for, except any that an order of spins or orbitals brings, so the crystal may be unstable against one.", "The values with spin–orbit coupling rest on a further run, with no atom moved and the spins started along c. All the others leave it out. With Pa to Cm we haven't tested the coupling's effect on the formation energy against measurement, and it can differ much between functionals and between programs.", "The hull is built from a list of measured and predicted phases of these elements, in the same method. Most of those were relaxed by a learned potential and then loosely by DFT, which in a few left the potential's cell as it was.", "The energies of the metals with a U, and of O₂, F₂ and Cl₂, each have a shift that is fitted to measured formation enthalpies.", "The formation energy is relative to bcc Li, Mn's fitted energy, tetragonal Pa and O₂'s fitted energy.", "Our list of phases has no other structure of this formula, so none was compared.", "Few compounds of Pa have been made, so a missing competing phase is likelier than usual.", "Protactinium has no stable isotope, so this crystal is radioactive.", "In our tests on oxides, the gap in r²SCAN with a U missed measured ones by 0.5 eV on average, and was about as often too wide as too narrow.", "r²SCAN+U can choose the wrong magnetic order, or give one to a crystal that really has none."], "structure": {"cell": {"a": 7.215}, "sites": [["Li", "6b", 0, 0.5, 0.5], ["Mn", "8c", 0.25, 0.25, 0.25], ["Pa", "2a", 0, 0, 0], ["O", "24g", 0, 0.1814, 0.2873]], "relaxed_in": "r²SCAN+U (U = 1.7 eV on Mn)", "before_relaxation": {"source": "a calculated one from the Alexandria database", "space_group": "Im-3", "cell": {"a": 7.333}, "sites": [["Li", "6b", 0, 0.5, 0.5], ["Mn", "8c", 0.25, 0.25, 0.25], ["Pa", "2a", 0, 0, 0], ["O", "24g", 0, 0.1787, 0.2863]]}}, "values": {"formation_energy_eV_per_atom": -2.301, "energy_above_hull_meV_per_atom": 91, "band_gap_eV": 1.18, "gap_is_direct": false, "least_direct_gap_eV": 1.28, "density_g_per_cm3": 5.87, "volume_Å3_per_atom": 9.39, "magnetic_order": "ferromagnetic", "kind_of_order_is_decided_in_this_method": true, "net_moment_μB_per_formula_unit": 12.0, "formation_energy_with_spin_orbit_eV_per_atom": -2.304, "band_gap_with_spin_orbit_eV": 1.12, "dimensions_of_bonding": 3, "is_polar": false, "nearest_neighbours_Å": {"Mn–O": 1.89, "Li–O": 2.02, "Pa–O": 2.45}, "neighbours": {"Li": "8 O (4 at 2.02 and 4 at 2.76 Å) [4 more O at 3.10 Å]", "Mn": "6 O at 1.89 Å [MnO₆ octahedron, angles 86 to 94°]", "Pa": "12 O at 2.45 Å [PaO₁₂ icosahedron]", "O": "2 Mn at 1.89 Å, 2 Li at 2.02 and 2.76 Å and 1 Pa at 2.45 Å"}, "shortest_distances_of_other_pairs_Å": {"Li–Mn": 3.12, "Mn–Pa": 3.12, "Li–Li": 3.61, "Li–Pa": 3.61, "Mn–Mn": 3.61}, "lowest_mixture_of_other_formulas": [{"formula": "Li4Mn5O12", "space_group": "C2/c", "share_of_atoms": 0.7, "formation_energy_eV_per_atom": -2.07, "structure_is_from": "the Materials Project"}, {"formula": "LiPa3O8", "space_group": "Pm-3m", "share_of_atoms": 0.2, "formation_energy_eV_per_atom": -3.796, "structure_is_from": "Alexandria"}, {"formula": "MnO2", "space_group": "P4_2/mnm", "share_of_atoms": 0.1, "formation_energy_eV_per_atom": -1.836, "structure_is_from": "the Materials Project"}], "energy_above_that_mixture_meV_per_atom": 91}, "notes_on_the_results": {"notes": ["Through its 8 O, Li shares edges with 4 Li, 8 Mn and 2 Pa, and corners with 4 Pa. Through its 6 O, Mn shares faces with 2 Pa, edges with 6 Li, and corners with 6 Mn (Mn–O–Mn 145°). Through its 12 O, Pa shares faces with 8 Mn, edges with 6 Li, and corners with 12 Li.", "Occupations of the d shells' natural orbitals, out of 1 for each spin, with U = 1.7 eV on Mn: Mn, majority 0.99 × 3, 0.49 × 2 and minority 0.31 × 2, 0.16, 0.12 × 2.", "The band gap is indirect, from a point near k = (0.65, 0, 0.3) to Γ. Both edges of the gap belong to the majority spin. The least direct gap within one spin lies at a point near k = (0.61, 0, 0). Here k is in the reciprocal axes of the conventional cell."]}, "run_times": {"relaxation_and_ground_state": ["The learned potential PET-OMat, first guess at the structure, which DFT may not use (20 atoms): 11 s on 4 vCPUs (Intel Xeon).", "r²SCAN+U single point, 7 runs: from 10 s (20 atoms, 4×4×4 k-mesh, light settings) to 49 s (20 atoms, 6×6×6 k-mesh, spin-polarised) on 4 vCPUs (Intel Xeon), summing to 3.2 min.", "r²SCAN+U single point, 6 runs (spin-polarised): from 17 s (40 atoms, 32 k-points, light settings) to 65 s (80 atoms, 16 k-points, light settings) on 16 vCPUs, summing to 4.0 min.", "r²SCAN+U relaxation, 4 runs (spin-polarised): from 22 s (20 atoms, 4×4×4 k-mesh, 6 steps) to 4.9 min (40 atoms, 30 k-points, 8 steps) on 16 vCPUs (Intel Xeon), summing to 7.3 min.", "r²SCAN+U single point with band energies, 3 runs (20 atoms, 6×6×6 k-mesh, spin-polarised): from 8 s (bands at 24 k-points) to 16 s (bands at 30 k-points) on 16 vCPUs, summing to 32 s.", "r²SCAN+U single point with band energies (20 atoms, 32 k-points, bands at 12 k-points, spin-polarised): 31 s on 4 vCPUs (Intel Xeon).", "r²SCAN+U+SOC single point with band energies (20 atoms, 32 k-points, bands at 12 k-points): 76 s on 16 vCPUs (Intel Xeon).", "Together these used 3.8 vCPU-hours."]}}